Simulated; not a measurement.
{"material": "amorphous Ge₂₇Se₅₆Te₁₇", "nominal_atomic_percent": {"Ge": 27.0, "Se": 56.0, "Te": 17.0}, "how_its_cells_were_made": "A learned potential (a NEP) cooled 6 melts of about 100 atoms (starting temperature 1200 K) at 0.7 K/ps, under 0.3 GPa, and another, PET-MAD, annealed them. VASP, in r²SCAN+rVV10 without spin, then relaxed each glass's atoms and volume at 0 K. The melts were cooled under a load, which was chosen to bring six trial glasses near their measured densities. So fast a quench leaves more disorder than a real glass has, and the composition may really crystallise or unmix.", "cells": 6, "density": {"method": "The volume that VASP's r²SCAN+rVV10 gave after the learned potential's quench.", "known_error": "It was about 4% under the measured density in 32 chalcogenide glasses and films.", "g_per_cm3": 4.42}, "thermal_conductivity": {"method": "Calculated by the harmonic theory of Allen and Feldman, in r²SCAN+rVV10 without spin, by our plane-wave PAW DFT code. That relaxed each cell's atoms again at its volume, to 0.003 eV/Å, and found its force constants by perturbation theory, at 300 eV and Γ. They were interpolated to 4×4×4 wavevectors, with the long-ranged forces of the Born charges. A mode's diffusivity sums its couplings to the others by the heat flux, and we gave that sum's delta function a Gaussian's standard deviation of 0.36 to 0.37 meV, which is four spacings of the lower half of the modes. The modes have Bose–Einstein statistics, and the structure is frozen at every temperature. Anharmonicity, the long free paths of sound waves, any electrons' heat and a film's interfaces are left out.", "known_error": "It usually reads low, and it failed its check on changes. For about 35 chalcogenide glasses and films at room temperature, it gave a median of about 0.75 of the measured value, and 0.6 to 1.15 for eight in ten. Most bulk selenides read about 0.7, as did Ge₂Sb₂Te₅, the best-measured film, while one laboratory's films and two Te-rich glasses mostly read high. It followed the changes among bulk Ge–Ga–Se glasses, but among like tellurides it did worse than assuming none. Other temperatures are unchecked, and many such glasses soften or crystallise below 600 K.", "numerical_tests": "In tests on about ten chalcogenide cells, another k-point moved the value at 300 K by up to 4%, and the recommended 500 eV by about 1% at most. Leaving out the Born charges' forces lowered it by 2 to 6%. VASP's force constants, with our own sum, gave 7% more in one cell. Twice the atoms moved GeSe₂'s by −1 ± 3%.", "at_300_k_w_per_m_k": 0.136, "its_standard_error_over_the_cells": 0.003, "by_cell_at_300_k_w_per_m_k": {"1": 0.148, "2": 0.129, "3": 0.141, "4": 0.136, "5": 0.13, "6": 0.131}, "thermal_diffusivity_at_300_k_mm2_per_s": 0.111, "by_temperature_w_per_m_k": {"100 K": 0.122, "150 K": 0.13, "200 K": 0.133, "250 K": 0.135, "300 K": 0.136, "400 K": 0.137, "500 K": 0.137, "600 K": 0.138}}, "minimum_thermal_conductivity": {"method": "Cahill and Pohl's formula, for comparison, with the speeds of sound from Voigt's averages of VASP's r²SCAN+rVV10 elastic constants. For those a learned potential proposed how the ions follow a strain.", "known_error": "It reads high. For about 35 chalcogenides, the value at 300 K was a median 1.3 times the measured one, and 1.1 to 2.1 for eight in ten. Such cells' Young's moduli average about 14% under the measured ones, so the speeds are probably a little low.", "longitudinal_and_transverse_speeds_km_per_s": [2.11, 1.17], "at_300_k_w_per_m_k": 0.24, "at_high_temperature_w_per_m_k": 0.25}, "thermodynamics": {"method": "Our harmonic sums over the same r²SCAN+rVV10 modes of our DFT code, at constant volume.", "known_error": "They weren't checked against measurements. They leave out anharmonicity, expansion, the glass transition and the configurational entropy.", "heat_capacity_j_per_g_k": {"100 K": 0.203, "150 K": 0.241, "200 K": 0.26, "250 K": 0.27, "300 K": 0.276, "400 K": 0.283, "500 K": 0.286, "600 K": 0.288}, "vibrational_entropy_at_300_k_j_per_k_and_mole_of_atoms": 41.9, "zero_point_energy_mev_per_atom": 26.6}, "vibrations": {"method": "Our sums over the same harmonic r²SCAN+rVV10 modes and Allen–Feldman diffusivities of our DFT code, with the cells pooled. A participation ratio is 1 where all atoms share a mode's energy equally.", "known_error": "They weren't checked against measurements. In four cells of various glasses, VASP's wavenumbers agreed within about 5 cm⁻¹ (root mean square). So small a cell describes the lowest band poorly, and overstates a localised mode's participation ratio.", "columns": ["per cent of the modes", "their mean diffusivity in mm²/s", "per cent of the conductivity at 300 K", "their mean participation ratio at Γ", "per cent of the infrared intensity at Γ, by the Born charges of every cell"], "by_wavenumber_per_cm": {"0 to 20": [3.1, 0.426, 12.6, 0.34, 0.1], "20 to 40": [9.2, 0.27, 23.6, 0.42, 0.8], "40 to 60": [10.8, 0.198, 20.2, 0.43, 1.4], "60 to 80": [11.6, 0.153, 16.7, 0.44, 1.9], "80 to 100": [10.8, 0.113, 11.4, 0.41, 3.4], "100 to 120": [7.0, 0.075, 4.9, 0.34, 3.2], "120 to 140": [4.2, 0.051, 2.0, 0.26, 1.2], "140 to 160": [2.4, 0.01, 0.2, 0.11, 1.4], "160 to 180": [3.2, 0.011, 0.3, 0.09, 2.5], "180 to 200": [5.4, 0.014, 0.7, 0.11, 4.7], "200 to 220": [4.8, 0.012, 0.5, 0.08, 5.2], "220 to 240": [4.7, 0.013, 0.5, 0.08, 9.6], "240 to 260": [6.2, 0.04, 2.1, 0.15, 30.0], "260 to 280": [5.8, 0.042, 2.0, 0.18, 16.8], "280 to 300": [6.1, 0.029, 1.4, 0.16, 9.7], "300 to 320": [4.3, 0.023, 0.8, 0.12, 7.6], "320 to 340": [0.4, 0.003, 0.0, 0.05, 0.5]}}, "dielectric_response": {"method": "Perturbation theory in r²SCAN+rVV10 by our DFT code, on one shifted k-point, with the ions' part from the harmonic modes at Γ. One soft mode can dominate that part in a cell, so these are medians over every cell.", "known_error": "These weren't checked against measurements, and defect levels in a quenched cell's gap can inflate them. In 99 chalcogenide cells the electronic constant was a median 6% above that of a method in VASP, and the static one 9%. In cells 4, 5 and 6, the program warned that the k-points may be too few for this response.", "electronic_dielectric_constant": 7.47, "static_dielectric_constant": 10.7, "mean_born_charges_e": {"Ge": 2.43, "Se": -1.19, "Te": 0.09}}, "run_times": ["r²SCAN+rVV10 relaxation, perturbation theory with a field and Allen–Feldman sums in our DFT code, 6 runs (100 atoms): 1,165 to 3,167 s each on 16 vCPUs (AMD EPYC)."]}